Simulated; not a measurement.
{"formula": "V4P3", "space_group": "C2/m", "property": "plasma frequency and Fermi velocity", "method": {"name": "r²SCAN", "program": "The DFT code and BoltzTraP2 26.3.1", "known_error": "In our tests on 28 metals, its plasma frequencies missed the measured ones by 13% in the median and were mostly too high, most of all in the magnets Fe and FeSn, at 1.7 and 2.6 times the measured."}, "notes": ["BoltzTraP2 interpolated the bands from 3178 irreducible k-points. The sums over the Fermi surface are at 300 K, without spin–orbit coupling. The plasma frequency is Drude's, unscreened. All electrons are taken to have one mean free path λ, which isn't calculated. Correlations that make electrons heavier are left out.", "These are the figures of the magnetic order that is given, and can change much with that order.", "The remaining notes are on the crystal's structure and ground state.", "r²SCAN can give a metal moments that are too large, or that the real one lacks, and can choose the wrong order."], "structure": {"cell": {"a": 13.344, "b": 3.204, "c": 8.896, "beta": 99.4}, "sites": [["V", "2a", 0, 0, 0], ["V", "2c", 0, 0, 0.5], ["V", "4i", 0.2231, 0, 0.1642], ["V", "4i", 0.3425, 0, 0.56], ["V", "4i", 0.4392, 0, 0.2714], ["P", "4i", 0.0699, 0, 0.2643], ["P", "4i", 0.1792, 0, 0.6515], ["P", "4i", 0.364, 0, 0.0144]], "relaxed_in": "r²SCAN", "starting_structure": "a guess, made by putting other elements into another crystal's structure, and relaxing or resizing it with learned potentials"}, "values": {"plasma_frequency_eV": 1.8, "rms_fermi_velocity_1e5_m_per_s": 1.78, "resistivity_times_mean_free_path_1e-16_ohm_m2": 29.2, "lowest_plasma_frequency_eV": 1.61, "highest_plasma_frequency_eV": 2.07, "resistivity_times_mean_free_path_along_best_axis_1e-16_ohm_m2": 24.5, "resistivity_times_mean_free_path_along_worst_axis_1e-16_ohm_m2": 33.3}, "ground_state": {"method": "r²SCAN", "program": "dft", "energy_above_hull_meV_per_atom": 12, "magnetic_order": "antiferromagnetic"}, "notes_on_the_results": {"notes": ["The plasma frequency is 2.07 eV along b, 1.69 at 19° from [10−1] and 1.61 at 4° from [101], with a root mean square of 1.80. On their own k-mesh, these sums have 0.52 states per eV and atom at the Fermi level.", "The resistivity times λ is 24.5 × 10⁻¹⁶ Ω m² along b, 31.3 at 11° from [10−1] and 33.3 at 12° from [101], with a harmonic mean of 29.2.", "The remaining notes are on the crystal's structure and ground state.", "The crystal lies 12 meV per atom above another structure of this formula, one from the Materials Project in space group Cmcm."]}, "run_times": {"this_property": ["r²SCAN single point with band energies, 20 runs (28 atoms, 270 k-points, spin-polarised): from 58 s (bands at 65 k-points) to 3.8 min (bands at 353 k-points) on 16 vCPUs, summing to 38 min.", "BoltzTraP2, band interpolation and Boltzmann transport, 4 runs (28 atoms): from 4 s (30 bands, 65 irreducible k-points) to 9 s (30 bands, 1,138 irreducible k-points) on 4 vCPUs (Intel Xeon), summing to 27 s.", "BoltzTraP2, band interpolation and Boltzmann transport (28 atoms, 30 bands, 3,178 irreducible k-points): 28 s on 32 vCPUs (AMD EPYC).", "Together these used 10 vCPU-hours."]}}